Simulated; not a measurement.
{"formula": "AgSnSbS4", "space_group": "Imma", "property": "Seebeck coefficient against doping and temperature", "of": {"carriers": "electrons"}, "method": {"name": "Boltzmann equation at a constant relaxation time, on HSE06's bands with spin–orbit coupling, as our own script fitted them to its levels and r²SCAN's", "program": "The DFT code and BoltzTraP2 26.3.1", "known_error": "In our tests on five undoped semimetals at 300 K, it had the wrong sign in two, and missed the measured coefficients by 8 to 79 μV/K, while it gave another, Fe₂VAl, a false gap of about 1 eV. In later tests with the DFT code on ScAs and WSi₂, whose bands overlap by over 1 eV, it had the right signs, and missed their small coefficients by up to 7 μV/K. In our tests on 16 doped crystals with gaps under 1 eV in r²SCAN, it missed 66 measured coefficients by 20 μV/K in the median, and nine in ten by under 70."}, "notes": ["BoltzTraP2 interpolated the bands from 363 k-points that symmetry leaves distinct, and misses further points near the edges by about 1 meV.", "The undoped values hang on the gap, and the coefficient above all on the assumption that electrons and holes have the same relaxation time. At 300 K they hold only for a perfect crystal, since a real one's defects can outnumber so few carriers.", "Each mass is that of one parabolic band with as many electrons and the same conductivity or Seebeck coefficient. Those are of the electrons alone, and count the undoped crystal's own among them.", "The values without an axis are for grains of all orientations side by side.", "While one sign of carrier conducts, the coefficient depends on how the relaxation time changes with energy, and not on its length. The second set of values has scattering in proportion to the density of states, which in doped crystals missed measurements by more, nearly always falling short, and sometimes had the wrong sign.", "Doping only moves the Fermi level in the static crystal's bands, which is crude at 10²¹ per cm³. Phonon drag and polarons are left out, and whether the crystal can be so doped or so heated isn't calculated.", "The remaining notes are on the crystal's structure and ground state.", "r²SCAN puts Cu's and Ag's filled d levels too high, so such a compound's gap is typically 0.6 to 1.1 eV too narrow, and can close."], "caution": "Some of these results are doubtful; see the notes after them.", "values": {"net_doping_per_cm3": [1e+18, 1e+19, 1e+20, 1e+21], "seebeck_coefficient_microvolt_per_K": {"300 K": [-348, -164, -58, null], "600 K": [-287, -252, -113, null], "900 K": [-170, -221, -159, null]}, "seebeck_coefficient_with_scattering_by_density_of_states_microvolt_per_K": {"300 K": [-300, -125, 3, null], "600 K": [-327, -191, -34, null], "900 K": [-234, -202, -71, null]}, "seebeck_coefficient_by_axis_microvolt_per_K": {"a": {"300 K": [-348, -165, -55, null], "600 K": [-334, -253, -111, null], "900 K": [-218, -243, -159, null]}, "b": {"300 K": [-345, -161, -53, null], "600 K": [-295, -246, -104, null], "900 K": [-173, -217, -149, null]}, "c": {"300 K": [-353, -168, -68, null], "600 K": [-225, -260, -127, null], "900 K": [-121, -203, -172, null]}}, "conductivity_over_relaxation_time_1e18_per_ohm_m_s": {"300 K": [0.088, 0.88, 8.1, null], "600 K": [0.17, 0.86, 7.6, null], "900 K": [0.93, 1.3, 7.1, null]}, "conductivity_over_relaxation_time_by_axis_1e18_per_ohm_m_s": {"a": {"300 K": [0.088, 0.88, 8.0, null], "600 K": [0.17, 0.86, 7.5, null], "900 K": [0.87, 1.3, 7.0, null]}, "b": {"300 K": [0.11, 1.1, 9.1, null], "600 K": [0.2, 1.0, 8.3, null], "900 K": [1.0, 1.4, 7.6, null]}, "c": {"300 K": [0.069, 0.7, 7.1, null], "600 K": [0.16, 0.72, 6.9, null], "900 K": [0.9, 1.2, 6.7, null]}}, "undoped_seebeck_coefficient_microvolt_per_K": {"300 K": -422, "600 K": -217, "900 K": -160}, "undoped_seebeck_coefficient_with_scattering_by_density_of_states_microvolt_per_K": {"300 K": -708, "600 K": -355, "900 K": -238}, "undoped_seebeck_coefficient_by_axis_microvolt_per_K": {"a": {"300 K": -621, "600 K": -303, "900 K": -212}, "b": {"300 K": -508, "600 K": -237, "900 K": -164}, "c": {"300 K": -142, "600 K": -110, "900 K": -107}}, "undoped_conductivity_over_relaxation_time_1e18_per_ohm_m_s": {"300 K": 0.00079, "600 K": 0.13, "900 K": 0.91}, "undoped_conductivity_over_relaxation_time_by_axis_1e18_per_ohm_m_s": {"a": {"300 K": 0.0007, "600 K": 0.12, "900 K": 0.84}, "b": {"300 K": 0.00091, "600 K": 0.15, "900 K": 1.0}, "c": {"300 K": 0.00077, "600 K": 0.13, "900 K": 0.88}}, "undoped_carriers_of_each_sign_per_cm3": {"300 K": 7300000000000000.0, "600 K": 1.3e+18, "900 K": 9.4e+18}, "fermi_level_above_the_conduction_band_bottom_eV": {"300 K": [-0.04, 0.04, 0.22, null], "600 K": [-0.1, 0.0, 0.19, null], "900 K": [-0.07, -0.04, 0.16, null]}, "conductivity_mass_in_electron_masses": {"300 K": [0.32, 0.32, 0.35, null], "600 K": [0.33, 0.33, 0.37, null], "900 K": [0.36, 0.36, 0.4, null]}, "seebeck_mass_in_electron_masses": {"300 K": [0.32, 0.32, 0.43, null], "600 K": [0.35, 0.36, 0.45, null], "900 K": [0.41, 0.42, 0.49, null]}, "highest_power_factor_over_relaxation_time_1e10_W_per_m_K2_s": {"300 K": 3.0, "600 K": 11, "900 K": 21}, "doping_at_that_power_factor_per_cm3": {"300 K": 2e+20, "600 K": 2e+20, "900 K": 3e+20}, "seebeck_coefficient_at_that_power_factor_microvolt_per_K": {"300 K": -45, "600 K": -83, "900 K": -107}, "with_a_coefficient_of_at_least_100_microvolt_per_K": {"highest_power_factor_over_relaxation_time_1e10_W_per_m_K2_s": {"300 K": 2.5, "600 K": 10}, "doping_at_that_power_factor_per_cm3": {"300 K": 2e+19, "600 K": 1e+20}, "seebeck_coefficient_at_that_power_factor_microvolt_per_K": {"300 K": -117, "600 K": -100}}, "gap_of_these_bands_eV": 0.43}, "structure": {"cell": {"a": 7.741, "b": 7.839, "c": 11.047}, "sites": [["Ag", "4e", 0, 0.25, 0.6237], ["Sn", "4c", 0.25, 0.25, 0.25], ["Sb", "4a", 0, 0, 0], ["S", "8h", 0, 0.0237, 0.2504], ["S", "8i", 0.2458, 0.25, 0.0198]], "relaxed_in": "r²SCAN", "starting_structure": "a calculated one from the Alexandria database"}, "ground_state": {"method": "r²SCAN", "program": "dft", "energy_above_hull_meV_per_atom": 45, "magnetic_order": "none"}, "notes_on_the_results": {"notes": ["The bands are r²SCAN's, corrected by a fit to HSE06's own levels at 48 k-points. Near the edges the fit misses a point that is left out of it by about 7 meV, on average.", "The bands have a gap of 0.43 eV, against a gap of 0.05 eV in r²SCAN with spin–orbit coupling.", "Within 0.3 eV of their bottom, the conduction bands have minima at Γ (one valley) and at Γ (one valley, 0.20 eV higher).", "The undoped crystal's own electrons and holes change the coefficient by 10 μV/K or more up to 10¹⁸ per cm³ at 600 K and up to 10¹⁹ at 900 K, and the second set's often at heavier doping and lower temperature too. Those values hang on the gap, and on giving electrons and holes the same relaxation time.", "A null Seebeck coefficient at one doping is where the Fermi level would lie over 0.5 eV beyond the gap, which wasn't calculated.", "The highest power factor is sought among the dopings of 10¹⁷ to 10²¹ per cm³ that give the coefficient the carriers' own sign, and leave the Fermi level within 0.5 eV of the gap. At 300 and 600 K its coefficient is under 100 μV/K in size, so the carriers' own conduction of heat would leave a poor thermoelectric."]}, "run_times": {"this_property": ["r²SCAN+SOC single point with band energies, 8 runs (14 atoms, 180 k-points): from 19 s (bands at 3 k-points) to 74 s (bands at 81 k-points) on 16 vCPUs, summing to 5.5 min.", "Gaussian-process model of a hybrid's correction to the bands, 4 runs: 1 to 2 s each on 4 vCPUs (AMD EPYC), summing to 6 s.", "HSE06+SOC single point with band energies, 4 runs (14 atoms, 16 k-points, light settings): from 56 s (bands at 9 k-points) to 89 s (bands at 12 k-points) on 32 vCPUs (AMD EPYC), summing to 5.0 min.", "BoltzTraP2, band interpolation and Boltzmann transport (14 atoms, 4 bands, 363 irreducible k-points): 3 s on 4 vCPUs (AMD EPYC).", "BoltzTraP2, band interpolation and search for valleys (14 atoms, 4 bands, 363 irreducible k-points): 2 s on 4 vCPUs (AMD EPYC).", "Together these used 4.2 vCPU-hours."]}}